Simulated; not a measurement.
{"formula": "La2MnSnSe5", "space_group": "Cmc2_1", "property": "orbital make-up of the electronic states", "method": {"name": "r²SCAN+rVV10, with Löwdin's projections of the states", "program": "our DFT code", "known_error": "In our tests on 61 crystals, our DFT code and VASP agreed within 0.05 eV on a centre and 1 point on a share nine times in ten, but another choice of orbitals often changes a share by 10 to 60% of itself, and typically moves a centre by 0.1 eV, or by 0.3 for an early metal's d and 0.7 for a metal's p."}, "notes": ["Our DFT code projects the states on free atoms' orbitals, made orthogonal by Löwdin's method, and our own script averages over energy, so counts and shares are approximate.", "A shell's centre is the mean energy of the middle 80% of its filled states, over all its element's atoms, and its marks are the means around their 10% and 90% points. Its count includes its share of the bonds, so a formally empty shell has one too.", "Energies are from the valence-band top, and states are counted down to −12 eV, or −17 for La 5d, Sn 5s, Sn 5p and Se 4p. A shell may have gaps between its marks, so its centre is a mean and needn't be a level. Weight in a distant band can pull a mark far out, and the centre too.", "The shares of the highest filled and the lowest empty state are means over any states that are degenerate with them. Those within 0.3 eV can differ, since a flatter band nearby can outweigh that state.", "The rest of the states lies in shells that aren't named, such as most elements' outer s, or in no orbital, as between the atoms. Most metals' empty p shells aren't projected on, so their neighbours' counts and shares take in part of that weight.", "The d shell of La is wide enough to take in part of the neighbours' states, so its weight in the filled states can be too high.", "The f shell of La is empty in the free atom, so its count is mixed in from other states, and its weight in the filled states depends much on the projection.", "r²SCAN puts the empty f levels of La too low, so their share of the lowest empty states can be too high.", "These states are calculated without spin–orbit coupling, which would split Se 4p and Sn 5p.", "The remaining notes are on the crystal's structure and ground state.", "Without a U, the gap in r²SCAN+rVV10 of a compound with moments on an open d shell can be several times too narrow.", "r²SCAN+rVV10 can choose the wrong magnetic order, or give one to a crystal that really has none."], "structure": {"cell": {"a": 4.202, "b": 17.714, "c": 12.548}, "sites": [["La", "4a", 0, 0.1141, 0], ["La", "4a", 0, 0.1324, 0.3548], ["Mn", "4a", 0, 0.4574, 0.2689], ["Sn", "4a", 0, 0.1825, 0.6539], ["Se", "4a", 0, 0.004, 0.1898], ["Se", "4a", 0, 0.2873, 0.9947], ["Se", "4a", 0, 0.3226, 0.3332], ["Se", "4a", 0, 0.336, 0.6755], ["Se", "4a", 0, 0.4844, 0.9501]], "relaxed_in": "r²SCAN+rVV10", "starting_structure": "a calculated one from the Alexandria database"}, "values": {"filled_shells": {"La 5d": {"electrons_per_atom": 1.8, "centre_eV": null, "lower_mark_eV": null, "upper_mark_eV": -1.4}, "La 4f": {"electrons_per_atom": 0.2, "centre_eV": -1.95, "lower_mark_eV": -3.6, "upper_mark_eV": -0.5}, "Mn 3d": {"electrons_per_atom": 5.4, "centre_eV": -3.01, "lower_mark_eV": -4.2, "upper_mark_eV": -1.1}, "Sn 5s": {"electrons_per_atom": 1.9, "centre_eV": -5.69, "lower_mark_eV": -8.6, "upper_mark_eV": -0.5}, "Sn 5p": {"electrons_per_atom": 1.8, "centre_eV": null, "lower_mark_eV": null, "upper_mark_eV": -1.6}, "Se 4p": {"electrons_per_atom": 4.6, "centre_eV": -2.82, "lower_mark_eV": -4.6, "upper_mark_eV": -1.1}}, "shares_within_0.3_eV_of_the_valence_band_top_percent": {"Se 4p": 60, "Sn 5s": 17, "La 5d": 7, "Sn 5p": 4, "Mn 3d": 4, "La 4f": 3, "the rest": 4}, "shares_within_0.3_eV_of_the_conduction_band_bottom_percent": {"La 5d": 66, "Se 4p": 9, "La 4f": 7, "Mn 3d": 6, "Sn 5p": 5, "the rest": 7}, "shares_of_the_highest_filled_state_percent": {"Se 4p": 57, "Sn 5s": 22, "La 5d": 4, "La 4f": 4, "Sn 5p": 2, "Mn 3d": 2, "the rest": 9}, "shares_of_the_lowest_empty_state_percent": {"La 5d": 68, "Se 4p": 9, "Sn 5p": 6, "La 4f": 5, "Mn 3d": 4, "the rest": 8}}, "ground_state": {"method": "r²SCAN+rVV10", "program": "our DFT code", "energy_above_hull_meV_per_atom": 39, "magnetic_order": "antiferromagnetic"}, "notes_on_the_results": {"notes": ["Part of La 5d lies far down, among the s bands, which pull its lower mark down to −11.4 eV, and can pull its centre too, which comes out at −3.70 eV, so neither is given as a value.", "Part of Sn 5p lies far down, among the s bands, which pull its lower mark down to −11.5 eV, and can pull its centre too, which comes out at −4.13 eV, so neither is given as a value."]}, "run_times": {"this_property": ["Our DFT code, r²SCAN+rVV10 single point with density of states (36 atoms, 48 k-points, 245-point k-mesh for the density of states, spin-polarised): 13 min on 16 vCPUs (AMD EPYC)."]}}